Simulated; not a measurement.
{"material": "amorphous Al₀.₇Si₀.₃O₁.₆₅ on InP", "family": "amorphous insulators on silicon, germanium and other cubic channels", "design": {"channel": "InP", "host": "Al", "guest": "Si", "share": 0.3, "nitrogen": 0}, "what": "one cell of amorphous Al₀.₇Si₀.₃O₁.₆₅", "formula": "Al32O76Si14", "method": "Quenched from the melt with the learned potential PET-MAD, which also gave the vibrations, and relaxed with its cell in r²SCAN (our DFT code). The gap with vibrations is from one snapshot, so its difference from the gap at rest is noisy. A gap is at Γ. It passes over one filled level for every 20 anions, and up to as many empty ones that are spread over fewer than ten atoms. Our DFT code is version 0.2.0, and VASP is version 6.6.1, in our patched build r10. PET-MAD gives forces in two ways, as the gradient of its energy and by a quicker direct prediction, which needn't agree with it. This cell was quenched with the gradient, and the glasses in the method's own check against measurements with the direct forces. The optical permittivity is from r²SCAN in VASP.", "check_against_measurements": {"summary": "This method failed its check, against internal photoemission from one group on 12 channels and photoemission from seven groups on silicon. Between channels, a change in the insulator's conduction edge over the channel's valence edge was 0.68 eV off (root mean square), where 0.5 was allowed and predicting no change gives 0.70. A change of insulator was 0.69 eV off for electrons, against 0.64, and 0.87 for holes, against 0.92. Without silica, both were about twice as far off as predicting no change. Against internal photoemission, the conduction edges of insulators other than silica lay 0.5 eV too low on silicon, on average, and 0.5 eV too high on germanium. Barriers for holes were 0.7 eV too high on average, and Al₂O₃'s and HfO₂'s on silicon 0.9 to 2.3 eV too high. Nine of the alloy channels weren't compared, SiGe among them. The channel's gap, which the barrier for electrons subtracts, is unchecked, as are the density, the permittivity and the bonds.", "properties": {}}, "caveats": ["By our own rule, a cell is partly crystallised if its cations' strongest Bragg peak is over half a perfect crystal's. Glassy ones have 0.15 to 0.4 of it, and some lie between.", "The hybrid's gaps of these glasses can miss those of real films by about 2 eV either way. Silica's is 9.9 eV against a measured 8.9 (Afanas'ev and Stesmans, 2000)."], "quench_ps": 14.4, "partly_crystallised": false, "density_g_cm3": 2.6, "optical_permittivity_zz": 2.389, "gap_ev": {"r2scan": 4.326, "hse06": 5.408, "dielectric_dependent_pbe0": 7.861, "dielectric_dependent_pbe0_with_vibrations": 7.407}, "cations": {"Al": {"anions_around": 4.281, "median_bond_angstrom": 1.787}, "Si": {"anions_around": 4.0, "median_bond_angstrom": 1.618}}, "largest_force_left_ev_angstrom": 0.03, "structure_from_learned_potential": {"lattice_angstrom": [[11.679, 0.0, 0.0], [0.0, 11.679, 0.0], [0.0, 0.0, 11.679]], "sites_fractional": [["Al", 0.4429, 0.8504, 0.419], ["Al", 0.5672, 0.572, 0.0056], ["O", 0.6228, 0.7825, 0.736], ["Al", 0.6525, 0.4295, 0.4754], ["O", 0.8652, 0.1516, 0.308], ["O", 0.4684, 0.1679, 0.9052], ["O", 0.7199, 0.7488, 0.3074], ["Si", 0.9851, 0.8511, 0.2401], ["Si", 0.9332, 0.8076, 0.7675], ["O", 0.7976, 0.3436, 0.8199], ["Al", 0.8583, 0.2571, 0.1969], ["O", 0.6301, 0.8404, 0.1222], ["Al", 0.674, 0.1219, 0.6257], ["O", 0.3312, 0.4628, 0.7419], ["O", 0.5421, 0.183, 0.5966], ["O", 0.6745, 0.9764, 0.6509], ["Al", 0.446, 0.5047, 0.4338], ["Si", 0.2704, 0.534, 0.6442], ["O", 0.8599, 0.8584, 0.1801], ["Si", 0.9353, 0.3476, 0.774], ["O", 0.9327, 0.2177, 0.0767], ["O", 0.8749, 0.1188, 0.884], ["O", 0.9299, 0.2597, 0.6601], ["O", 0.963, 0.4719, 0.7307], ["O", 0.4681, 0.5543, 0.897], ["Si", 0.6969, 0.7005, 0.8184], ["O", 0.2974, 0.1836, 0.0623], ["O", 0.3078, 0.7061, 0.1737], ["Al", 0.6813, 0.4274, 0.754], ["O", 0.6742, 0.2098, 0.9906], ["O", 0.4458, 0.9733, 0.7491], ["Al", 0.0391, 0.153, 0.614], ["Al", 0.7568, 0.2024, 0.8669], ["O", 0.72, 0.3087, 0.1795], ["O", 0.5279, 0.0593, 0.1159], ["Al", 0.7191, 0.862, 0.5575], ["O", 0.1988, 0.6393, 0.7007], ["O", 0.5354, 0.3689, 0.7783], ["Al", 0.5754, 0.0876, 0.9836], ["Al", 0.2025, 0.7872, 0.0965], ["O", 0.2592, 0.0049, 0.8896], ["O", 0.2574, 0.8489, 0.7464], ["O", 0.3487, 0.2182, 0.6991], ["Al", 0.4983, 0.2155, 0.4553], ["O", 0.0657, 0.0764, 0.7296], ["Al", 0.1098, 0.0048, 0.844], ["O", 0.6524, 0.1662, 0.7689], ["Si", 0.2189, 0.5294, 0.2997], ["O", 0.8097, 0.952, 0.4655], ["O", 0.5144, 0.6065, 0.139], ["O", 0.3661, 0.5342, 0.3029], ["O", 0.7684, 0.3691, 0.4068], ["O", 0.9675, 0.3681, 0.4753], ["Al", 0.7516, 0.0783, 0.3857], ["O", 0.1576, 0.2397, 0.5697], ["Al", 0.8751, 0.6821, 0.439], ["O", 0.6472, 0.4435, 0.008], ["O", 0.2541, 0.0408, 0.5899], ["O", 0.0721, 0.7717, 0.1752], ["Al", 0.4915, 0.2116, 0.7455], ["Al", 0.1163, 0.3677, 0.5019], ["Al", 0.9588, 0.9243, 0.5145], ["O", 0.15, 0.472, 0.6021], ["Al", 0.1569, 0.7434, 0.8156], ["O", 0.5991, 0.1413, 0.3675], ["Si", 0.635, 0.3232, 0.0743], ["Al", 0.2284, 0.0549, 0.0387], ["O", 0.4269, 0.8455, 0.9298], ["O", 0.8716, 0.5763, 0.3426], ["O", 0.0113, 0.2927, 0.8754], ["O", 0.9525, 0.371, 0.2386], ["O", 0.2316, 0.9324, 0.1105], ["O", 0.5883, 0.5634, 0.4487], ["O", 0.8195, 0.7663, 0.8351], ["O", 0.0324, 0.877, 0.8388], ["O", 0.104, 0.856, 0.5395], ["O", 0.0297, 0.9744, 0.2775], ["O", 0.9684, 0.7965, 0.3823], ["O", 0.1731, 0.6385, 0.3668], ["O", 0.5169, 0.3679, 0.4439], ["O", 0.1951, 0.7386, 0.9542], ["Al", 0.8927, 0.4373, 0.3564], ["O", 0.0144, 0.6936, 0.7598], ["Si", 0.289, 0.1719, 0.5834], ["Si", 0.4006, 0.2496, 0.0044], ["Si", 0.9773, 0.1797, 0.9552], ["O", 0.8952, 0.8655, 0.646], ["O", 0.36, 0.3574, 0.9293], ["Si", 0.4231, 0.4412, 0.84], ["Si", 0.3528, 0.9139, 0.8345], ["O", 0.328, 0.8166, 0.5033], ["O", 0.0855, 0.0915, 0.9703], ["O", 0.7717, 0.1676, 0.5235], ["O", 0.4991, 0.2957, 0.0941], ["O", 0.6938, 0.9792, 0.2752], ["O", 0.4802, 0.7205, 0.3339], ["O", 0.621, 0.9618, 0.9091], ["O", 0.1705, 0.4723, 0.1835], ["O", 0.9983, 0.6428, 0.5325], ["Al", 0.5866, 0.9254, 0.7619], ["Al", 0.0979, 0.7305, 0.4523], ["O", 0.6323, 0.7027, 0.9459], ["O", 0.5805, 0.8345, 0.4896], ["Si", 0.4205, 0.6542, 0.2252], ["O", 0.3547, 0.5474, 0.5391], ["Al", 0.566, 0.8391, 0.9914], ["O", 0.1057, 0.2093, 0.2894], ["Al", 0.6272, 0.7083, 0.416], ["Al", 0.1047, 0.3486, 0.2456], ["Al", 0.0443, 0.5791, 0.6631], ["Al", 0.548, 0.0351, 0.2599], ["O", 0.3517, 0.2052, 0.4656], ["O", 0.1806, 0.4123, 0.376], ["O", 0.7023, 0.5696, 0.7799], ["O", 0.7174, 0.3919, 0.61], ["O", 0.7556, 0.7162, 0.521], ["Al", 0.0127, 0.1066, 0.3363], ["Si", 0.7263, 0.8528, 0.2186], ["O", 0.004, 0.0728, 0.4905], ["Al", 0.2441, 0.8951, 0.5917], ["Al", 0.835, 0.3063, 0.5373], ["O", 0.443, 0.9658, 0.3316]]}, "structure_after_r2scan": {"lattice_angstrom": [[11.392, -0.038, -0.2], [-0.038, 11.868, 0.027], [-0.2, 0.027, 11.684]], "sites_fractional": [["Al", 0.438, 0.8568, 0.4144], ["Al", 0.5661, 0.5701, 0.0129], ["O", 0.6175, 0.7859, 0.7459], ["Al", 0.6778, 0.4518, 0.4562], ["O", 0.8679, 0.1415, 0.305], ["O", 0.4722, 0.1652, 0.9067], ["O", 0.7263, 0.7441, 0.315], ["Si", 0.9822, 0.8434, 0.2295], ["Si", 0.9287, 0.8036, 0.7813], ["O", 0.7991, 0.3505, 0.8158], ["Al", 0.8645, 0.2523, 0.2017], ["O", 0.6148, 0.8361, 0.1322], ["Al", 0.6768, 0.1187, 0.631], ["O", 0.333, 0.4558, 0.737], ["O", 0.552, 0.1955, 0.5974], ["O", 0.6737, 0.9762, 0.6557], ["Al", 0.4505, 0.5012, 0.4331], ["Si", 0.2735, 0.5308, 0.6401], ["O", 0.8503, 0.8574, 0.1715], ["Si", 0.9415, 0.3579, 0.777], ["O", 0.9442, 0.2234, 0.0817], ["O", 0.8792, 0.1338, 0.8818], ["O", 0.9415, 0.2661, 0.6685], ["O", 0.9665, 0.4818, 0.7358], ["O", 0.4639, 0.5462, 0.9026], ["Si", 0.6887, 0.6963, 0.8241], ["O", 0.299, 0.1793, 0.0587], ["O", 0.3048, 0.7087, 0.169], ["Al", 0.6822, 0.4326, 0.7423], ["O", 0.6793, 0.2167, 0.992], ["O", 0.4462, 0.9781, 0.7468], ["Al", 0.0416, 0.1596, 0.6118], ["Al", 0.7575, 0.2147, 0.8679], ["O", 0.7253, 0.3074, 0.1838], ["O", 0.5401, 0.0669, 0.1208], ["Al", 0.7264, 0.865, 0.5658], ["O", 0.2089, 0.6382, 0.6944], ["O", 0.5407, 0.3665, 0.7804], ["Al", 0.5841, 0.0881, 0.9874], ["Al", 0.2017, 0.7893, 0.0847], ["O", 0.2505, 0.0069, 0.875], ["O", 0.2544, 0.8511, 0.736], ["O", 0.353, 0.2108, 0.6988], ["Al", 0.5117, 0.2273, 0.4532], ["O", 0.0423, 0.0425, 0.6987], ["Al", 0.0916, 0.004, 0.8362], ["O", 0.6531, 0.1596, 0.7749], ["Si", 0.2166, 0.5278, 0.3009], ["O", 0.8211, 0.9537, 0.4782], ["O", 0.5141, 0.6054, 0.1447], ["O", 0.3658, 0.54, 0.3035], ["O", 0.7655, 0.3397, 0.4056], ["O", 0.9688, 0.364, 0.4806], ["Al", 0.7589, 0.0744, 0.3929], ["O", 0.1642, 0.2421, 0.5732], ["Al", 0.8557, 0.6818, 0.4266], ["O", 0.6519, 0.4472, 0.0178], ["O", 0.2546, 0.0425, 0.5799], ["O", 0.066, 0.7753, 0.1513], ["Al", 0.4983, 0.2123, 0.7472], ["Al", 0.1205, 0.3678, 0.5037], ["Al", 0.9642, 0.9491, 0.5587], ["O", 0.1461, 0.475, 0.6], ["Al", 0.1743, 0.7349, 0.8049], ["O", 0.6054, 0.1377, 0.3737], ["Si", 0.6388, 0.3256, 0.077], ["Al", 0.2302, 0.0536, 0.026], ["O", 0.4231, 0.8507, 0.9245], ["O", 0.8089, 0.5433, 0.3941], ["O", 0.0194, 0.3056, 0.8826], ["O", 0.952, 0.3748, 0.2456], ["O", 0.2327, 0.9319, 0.0955], ["O", 0.5854, 0.5729, 0.4512], ["O", 0.8214, 0.7447, 0.8449], ["O", 0.0103, 0.8849, 0.8598], ["O", 0.0909, 0.857, 0.5333], ["O", 0.0298, 0.9612, 0.28], ["O", 0.9637, 0.7627, 0.3493], ["O", 0.1666, 0.6339, 0.3651], ["O", 0.5324, 0.3753, 0.432], ["O", 0.2008, 0.7369, 0.9452], ["Al", 0.8842, 0.4232, 0.3639], ["O", 0.0242, 0.7053, 0.7522], ["Si", 0.2965, 0.1711, 0.5778], ["Si", 0.4025, 0.2455, 0.0013], ["Si", 0.9835, 0.1921, 0.958], ["O", 0.882, 0.8649, 0.6629], ["O", 0.3575, 0.3483, 0.9216], ["Si", 0.4251, 0.4347, 0.84], ["Si", 0.3494, 0.9197, 0.8266], ["O", 0.3191, 0.8199, 0.4936], ["O", 0.0881, 0.0995, 0.957], ["O", 0.7838, 0.1597, 0.5381], ["O", 0.5, 0.2979, 0.0931], ["O", 0.6929, 0.9703, 0.2876], ["O", 0.4793, 0.7302, 0.3313], ["O", 0.6248, 0.9601, 0.9174], ["O", 0.1688, 0.4676, 0.1846], ["O", 0.9906, 0.6428, 0.5241], ["Al", 0.5887, 0.9277, 0.7679], ["Al", 0.0877, 0.7306, 0.4435], ["O", 0.6271, 0.7008, 0.9518], ["O", 0.5789, 0.8429, 0.4905], ["Si", 0.4191, 0.6574, 0.2255], ["O", 0.3568, 0.54, 0.5358], ["Al", 0.5633, 0.8374, 0.9934], ["O", 0.104, 0.2051, 0.2852], ["Al", 0.6212, 0.7158, 0.4232], ["Al", 0.1068, 0.3443, 0.2474], ["Al", 0.0413, 0.5851, 0.6569], ["Al", 0.5486, 0.0365, 0.2647], ["O", 0.3602, 0.2119, 0.4646], ["O", 0.1848, 0.4098, 0.3782], ["O", 0.6856, 0.5704, 0.7784], ["O", 0.7281, 0.404, 0.6024], ["O", 0.7535, 0.7231, 0.5264], ["Al", 0.0191, 0.0949, 0.3336], ["Si", 0.7213, 0.8498, 0.2242], ["O", 0.0102, 0.0815, 0.4876], ["Al", 0.238, 0.8987, 0.5812], ["Al", 0.8335, 0.3019, 0.5424], ["O", 0.4356, 0.9707, 0.3275]]}, "run_times": ["r²SCAN and HSE06 on the channel's crystal in our DFT code (8 atoms): 28 s on 16 vCPUs (AMD EPYC).", "melt and quench of the insulator on the channel with PET-MAD, 10 runs (267 atoms): 795 to 1,652 s each on 16 vCPUs (AMD EPYC, Intel Xeon).", "r²SCAN relaxation of the stack in our DFT code, 10 runs (267 atoms): 190 to 432 s each on 16 vCPUs (AMD EPYC, Intel Xeon).", "melt, quench and vibrations of the glass with PET-MAD, on its energy's gradient, 6 runs (122 atoms): 3,114 to 6,176 s each on 4 vCPUs (AMD EPYC, Intel Xeon).", "r²SCAN relaxation of the glass in our DFT code, 6 runs (122 atoms): 150 to 490 s each on 16 vCPUs (AMD EPYC, Intel Xeon).", "levels of the glass in our DFT code, once with HSE06 and twice with dielectric-dependent PBE0, 6 runs (122 atoms): 171 to 415 s each on 16 vCPUs (AMD EPYC, Intel Xeon)."]}